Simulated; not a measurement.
{"formula": "C14H16Cl2PtS2", "space_group": "P-1", "property": "spin–orbit splittings at the band edges", "method": {"name": "r²SCAN with spin–orbit coupling", "program": "dft", "known_error": "In our tests on 11 semiconductors with no atom heavier than tellurium, r²SCAN's split-off energies were typically 5% under the measured ones (in Carrier and Wei, arXiv:cond-mat/0403409), while its gaps are usually too narrow, and its spin splittings have had only one test against measurement (Sakano et al., arXiv:1205.3005)."}, "notes": ["The bands, and so the gap, were made self-consistent with spin–orbit coupling, with no atom moved.", "The crystal has an inversion, which with time reversal keeps every level twofold, so no band's spins are split.", "Coordinates of k are in the reciprocal axes of the conventional cell.", "The remaining notes are on the crystal's structure and ground state.", "In a crystal of molecules, the gap in r²SCAN+rVV10 was typically 35 to 45% narrower than by G₀W₀ in our tests.", "With spin–orbit coupling a gap in r²SCAN+rVV10 is usually too narrow, so it needn't be nearer the real one than the gap without."], "values": {"r²SCAN_gap_without_the_coupling_eV": 2.78, "r²SCAN_gap_with_the_coupling_eV": 2.65, "valence_top_at": "zone-boundary point k = (0.5, 0, 0)", "conduction_bottom_at": "near k = (0.32, 0.29, 0.27)", "valence_spin_splitting_meV": 0, "valence_spin_splitting_coefficient_α_eV_Å": 0, "conduction_spin_splitting_meV": 0, "conduction_spin_splitting_coefficient_α_eV_Å": 0}, "structure": {"cell": {"a": 6.66, "b": 7.894, "c": 8.426, "alpha": 88.67, "beta": 72.68, "gamma": 66.17}, "sites": [["Pt", "1a", 0, 0, 0], ["C", "2i", 0.0248, 0.4196, 0.1977], ["C", "2i", 0.0348, 0.2736, 0.7111], ["C", "2i", 0.0843, 0.5696, 0.1712], ["C", "2i", 0.1519, 0.573, 0.6598], ["C", "2i", 0.2105, 0.2653, 0.5675], ["C", "2i", 0.2679, 0.4169, 0.5421], ["C", "2i", 0.3327, 0.8211, 0.2522], ["H", "2i", 0.1152, 0.2971, 0.1062], ["H", "2i", 0.1983, 0.6904, 0.6417], ["H", "2i", 0.2193, 0.5666, 0.0594], ["H", "2i", 0.3006, 0.1433, 0.4759], ["H", "2i", 0.3331, 0.7925, 0.3792], ["H", "2i", 0.4018, 0.4119, 0.4288], ["H", "2i", 0.4033, 0.9236, 0.2118], ["H", "2i", 0.4313, 0.6943, 0.1656], ["S", "2i", 0.034, 0.9233, 0.2586], ["Cl", "2i", 0.3894, 0.8358, 0.859]], "relaxed_in": "r²SCAN+rVV10", "starting_structure": "a measured one from the Crystallography Open Database"}, "ground_state": {"method": "r²SCAN+rVV10", "program": "dft", "energy_above_hull_meV_per_atom": 126, "magnetic_order": "none"}, "notes_on_the_results": {"notes": ["Without the coupling, neither edge is a threefold level that lies clear of the other bands, so no split-off energy is given."]}, "run_times": {"this_property": ["r²SCAN single point, 2 runs (35 atoms): 11 s (36 k-points) and 15 s (120 k-points) on 16 vCPUs (Intel Xeon).", "r²SCAN single point with band energies, 3 runs (35 atoms, 36 k-points): from 8 s (bands at 15 k-points) to 15 s (bands at 77 k-points) on 16 vCPUs (Intel Xeon), summing to 34 s.", "r²SCAN+SOC single point with band energies (35 atoms, 36 k-points, with a search for the band edges over many further k-points): 20 s on 16 vCPUs (Intel Xeon).", "Together these used 21 vCPU-minutes."]}}